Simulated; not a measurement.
{"material": "rock-salt MgO with 1 Nb for Mg and 3 Li for Mg in 16 formula units, in the lowest arrangement found, stress-free", "wanted": "its permittivity, soft modes and gap, as a capacitor's dielectric", "series": ["rock-salt MgO with n times 1 Nb for Mg and 3 Li for Mg, in the lowest arrangement found, stress-free: the share changes", "rock-salt MgO with 1 M for Mg and 3 Li for Mg in 16 formula units, in the lowest arrangement found, stress-free: M changes"], "method": "Plane-wave PAW DFT in VASP 6.6.1 (a patched build, r10), at 0 K and without spin, in a neutral periodic cell, Mg₁₂NbLi₃O₁₆. It has a cutoff of 600 eV, mostly the GW potentials, a correction for Pulay stress, and 16 k-points, moved a quarter of a step off Γ. The learned potential PET-MAD relaxed all 21 distinct arrangements of the added and missing atoms. It then searched for distortions from 195 shaken starts, and PBEsol relaxed its lowest 6 minima and went on from the lowest. The arrangements had two searches, of which the second and longer favoured symmetric ones, and replaced the first only if PBEsol put it 3 meV per formula unit lower. Each functional relaxed the atoms and the lattice itself, and went on downhill wherever a vibration at Γ was unstable, alone or with a strain, whose stiffness was taken from the learned potential. So only distortions with this cell's period were tried. Force constants are by central differences: along all 93 directions in PBEsol, and along the soft and polar ones (8 in r²SCAN+rVV10 and 10 in the LDA) in the others, with PBEsol's between the rest. Optical permittivities and Born charges are by perturbation theory, which VASP doesn't have for meta-GGAs. So each permittivity that is labelled r²SCAN+rVV10 has that functional's structure and forces, but PBEsol's optical part and Born charges on that structure. For fields of 1 MV/cm, the atoms are relaxed at fixed strain under the field's forces on their zero-field Born charges, with the symmetry that the field leaves. Gaps are on a finer mesh through Γ. A hybrid's is for the r²SCAN+rVV10 structure, as PBEsol's gap there plus the hybrid's change from it on a coarse mesh. The dielectric-dependent hybrid is PBE0 with its share of exact exchange set to 1 over PBEsol's mean optical permittivity there.", "definitions": "Permittivities are relative and at fixed strain, for one domain with classical ions at 0 K, and have no part from moving walls, hopping defects or carriers. a, b and c are the conventional axes of the ideal rock-salt structure, as this cell deforms them. Where it shears them, values along a, b and c are along the three perpendicular directions that lie nearest to them. A mean is a third of the trace. A numerical range is for every force constant being 0.1 eV/Å² stiffer or softer, and a permittivity is given as over a value where a direction that carries a dipole is too flat to resolve. The permittivity between two fields is the change in electric displacement over the change in field, each applied to the relaxed cell. An axis's soft mode is the lowest transverse vibration that gives at least a tenth of the ions' permittivity along it, or else the one that gives most. Where several give about a tenth, a slight change in the forces can change which that is. A negative frequency is an imaginary one. A polar distortion is one that allows a polarisation which the ions on their ideal sites wouldn't, and may be only a dopant's off-centring. Shifts are from the nearest ideal sites, less the anions' mean shift. Their polarisation has no part from the electrons, and includes that of the atoms that move around a dopant or vacancy, which isn't ferroelectricity. Space groups hold within 0.012 Å, and coordinations are Hoppe's effective ones. A cell's framework is the bonds of the cations on Mg's sites, up to 1.3 times each one's mean length. The cell counts as its phase while it keeps most of the ideal framework's bonds, gains few others, and keeps roughly its shape, so it may be tilted, distorted, or rebuilt around a dopant.", "known_errors": ["Against measurements, where the first method is judged by marks that were set beforehand. In these checks alone, a cell with any polar distortion counts as having a 1/ε of 0, since none of the measured crystals is ferroelectric.", "1/ε of rock-salt oxides at room temperature, in r²SCAN+rVV10, PBEsol and the LDA: 4 values are off by a mean 20%, 32% and 29%, or with signs −18%, −32% and −27% (mark 20%). That passes.", "1/ε between undoped oxides or their axes, in r²SCAN+rVV10, PBEsol and the LDA: 20 changes are off by 23%, 24% and 26% of their mean size (mark 50%); the sign is right in 20, 20 and 20 of 20 (mark 80%). That passes. Scored again afterwards, with each polar cell's own permittivity: 20 changes are off by 24%, 26% and 26% of their mean size; the sign is right in 20, 19 and 20 of 20.", "1/ε with doping or alloying, in rutile, perovskites and MgO, where Al in rutile has only a sign, in r²SCAN+rVV10, PBEsol and the LDA: 7 changes are off by 132%, 122% and 136% of their mean size (mark 50%); the sign is right in 8, 5 and 7 of 10 (mark 80%). That misses. Scored again afterwards, with each polar cell's own permittivity: 7 changes are off by 62%, 72% and 63% of their mean size; the sign is right in 8, 6 and 7 of 10.", "The permittivity in a field has no check against measurements for such oxides.", "Undoped oxides' soft modes at room temperature, in r²SCAN+rVV10, PBEsol and the LDA: 11 values are off by a mean 17%, 27% and 15%, or with signs −14%, −27% and −9% (mark 15%). That misses.", "Undoped oxides' lattice constants at room temperature, in r²SCAN+rVV10, PBEsol and the LDA: 12 values are off by a mean 0.2%, 0.3% and 1.2%, or with signs −0.2%, −0.3% and −1.2% (mark 0.5%). That passes.", "Undoped oxides' optical permittivity, which for the first method is PBEsol's on its structure, in r²SCAN+rVV10, PBEsol and the LDA: 7 values are off by a mean 15%, 16% and 15%, or with signs 15%, 16% and 15% (mark 10%). That misses.", "Undoped oxides' gaps, mostly optical ones, in HSE06, the dielectric-dependent hybrid, r²SCAN+rVV10, PBEsol and the LDA: 18 values are off by a mean 8%, 6%, 29%, 42% and 40%, or with signs −2.6%, 3.0%, −29%, −42% and −40% (mark 10%); 11 changes are off by 38%, 20%, 38%, 48% and 43% of their mean size (mark 50%); the sign is right in 10, 11, 10, 9 and 10 of 11 (mark 80%). That passes.", "Measured films of about Mg₁₃Be₃O₁₆ have a permittivity of 18 (Lee and others), nearly twice MgO's, which this method misses: r²SCAN+rVV10 gives about 9.6, against MgO's 9.5.", "A finer k-mesh moved a soft mode's force constant by up to 0.1 eV/Å² in rutile, anatase and SrTiO₃, which is about 3% of a permittivity of 100, and 30% of one of 1,000. Equivalent axes can differ by as much. Four cases were repeated whole on finer meshes, which moved their gaps by under 1%.", "In the first 63 repeats in Quantum ESPRESSO, with other potentials, PBEsol's 1/ε differed by a median 3%. Soft crystals differed more: KTaO₃'s permittivity was about 330 here and 2,500 there, and BaO's 109 and 75.", "A doped cell is one arrangement, and not an average over them. So the arrangement, and the cell's shape, can decide the sign of a change, and of a trend with the share.", "The learned potential slightly favours polar forms. Of the first 135 cells that were searched again from another seed, two ended lower, by 1 and 4 meV per formula unit. "], "static_permittivity_along_a_b_c": {"r²SCAN+rVV10": [13.1, 13.1, 12.9], "PBEsol": [14.2, 14.2, 13.9], "LDA": [13.2, 13.2, 12.8]}, "mean_static_permittivity": {"r²SCAN+rVV10": 13.0, "PBEsol": 14.1, "LDA": 13.1}, "principal_static_permittivities": {"r²SCAN+rVV10": [12.7, 12.9, 13.6], "PBEsol": [13.7, 13.9, 14.7], "LDA": [12.8, 12.8, 13.7]}, "optical_permittivity_along_a_b_c": {"PBEsol on the r²SCAN+rVV10 structure": [3.48, 3.48, 3.49], "PBEsol": [3.49, 3.49, 3.49], "LDA": [3.45, 3.45, 3.45]}, "along b (the most polarisable axis in PBEsol)": {"static_permittivity's_numerical_range": {"r²SCAN+rVV10": [12.9, 13.3], "PBEsol": [13.9, 14.5], "LDA": [13.0, 13.5]}, "permittivity_between_fields_of_±1_MV_per_cm": {"r²SCAN+rVV10": 13.1, "PBEsol": 14.2, "LDA": 13.2}, "polarisation_gained_in_each_field_uC_per_cm2": {"r²SCAN+rVV10": [1.07, 1.07], "PBEsol": [1.17, 1.17], "LDA": [1.08, 1.08]}, "energy_stored_in_each_field_J_per_cm3": {"r²SCAN+rVV10": [0.54, 0.54], "PBEsol": [0.58, 0.58], "LDA": [0.54, 0.54]}}, "soft_mode_along_a_b_c_per_cm": {"r²SCAN+rVV10": [236, 236, 264], "PBEsol": [221, 221, 250], "LDA": [232, 232, 302]}, "its_share_of_the_ions'_permittivity": {"r²SCAN+rVV10": [0.14, 0.14, 0.13], "PBEsol": [0.12, 0.12, 0.13], "LDA": [0.13, 0.13, 0.15]}, "the_cell's_lowest_and_highest_optical_vibration_per_cm": {"PBEsol": [164, 714]}, "gap_eV": {"r²SCAN+rVV10": 3.49, "PBEsol": 3.12, "LDA": 3.11, "HSE06": 4.67, "dielectric-dependent hybrid": 5.79}, "dielectric-dependent_hybrid's_share_of_exact_exchange": 0.287, "space_group": {"r²SCAN+rVV10": "Fmm2, whose arrangement is itself polar", "PBEsol": "Fmm2, whose arrangement is itself polar", "LDA": "Fmm2, whose arrangement is itself polar"}, "a_b_c_A": {"r²SCAN+rVV10": [4.215, 4.215, 4.177], "PBEsol": [4.236, 4.236, 4.196], "LDA": [4.186, 4.186, 4.147]}, "angles_deg": {"r²SCAN+rVV10": [90.0, 90.0, 89.9], "PBEsol": [90.0, 90.0, 89.8], "LDA": [90.0, 90.0, 89.9]}, "volume_per_formula_unit_A3": {"r²SCAN+rVV10": 18.55, "PBEsol": 18.82, "LDA": 18.17}, "mean_polar_shift_of_Mg_along_a_b_c_A": {"r²SCAN+rVV10": [0.006, 0.006, 0.0], "PBEsol": [0.006, 0.006, 0.0], "LDA": [0.006, 0.006, 0.0]}, "polarisation_of_the_ions'_shifts_by_formal_charges_uC_per_cm2": {"r²SCAN+rVV10": 1.2, "PBEsol": 1.2, "LDA": 1.2}, "what_explains_them_in_r²SCAN+rVV10": {"by_element": {"Li": {"mean_bond_A": 2.143, "shortest_bond_A": 2.039, "coordination": 5.7, "largest_shift_A": 0.15, "mean_PBEsol_born_charge_along_a_b_c_e": [1.17, 1.17, 1.06]}, "Mg": {"mean_bond_A": 2.087, "shortest_bond_A": 2.007, "coordination": 5.8, "largest_shift_A": 0.13, "mean_PBEsol_born_charge_along_a_b_c_e": [1.97, 1.97, 2.0]}, "Nb": {"mean_bond_A": 1.988, "shortest_bond_A": 1.951, "coordination": 6.0, "largest_shift_A": 0.05, "mean_PBEsol_born_charge_along_a_b_c_e": [5.56, 5.56, 5.71]}, "O": {"largest_shift_A": 0.14, "mean_PBEsol_born_charge_along_a_b_c_e": [-2.04, -2.04, -2.06]}}, "framework's_bonds": {"ideal": 96, "lost": 0, "new": 0}, "valence_edge": {"over_the_mean_potential_at_the_oxygen_cores_eV": 121.71, "elements'_shares": {"O": 0.98}}, "conduction_edge": {"over_the_mean_potential_at_the_oxygen_cores_eV": 125.2, "elements'_shares": {"Nb": 0.76, "O": 0.22}}}, "changes": {"from": "rock-salt MgO, stress-free", "1000 over the mean static permittivity": {"r²SCAN+rVV10": -29.0, "PBEsol": -28.1, "LDA": -29.8, "methods_agree_on_the_sign": "yes"}, "the permittivity between fields of ±1 MV/cm along the most polarisable axis": {"r²SCAN+rVV10": 3.63, "PBEsol": 4.1, "LDA": 3.8, "methods_agree_on_the_sign": "yes"}, "the gap, in eV": {"r²SCAN+rVV10": -2.26, "PBEsol": -1.53, "LDA": -1.93, "HSE06": -1.99, "dielectric-dependent hybrid": -2.32, "methods_agree_on_the_sign": "yes"}}, "r²SCAN+rVV10_structure": {"cell_A": [[4.22, 4.22, 4.177], [4.22, 4.22, -4.177], [-4.21, 4.21, -4.177]], "fractional_positions": {"Li": "0.2526 0.9952 0.7574; 0.7452 0.5026 0.7426; 0.4875 0.7375 0.2500", "Mg": "0.0062 0.2562 0.2500; 0.0135 0.0019 0.9919; 0.2317 0.2544 0.9904; 0.0073 0.7441 0.7633; 0.0044 0.4817 0.5096; 0.4941 0.2573 0.7367; 0.2525 0.5025 0.2500; 0.2715 0.7438 0.5081; 0.4913 0.9948 0.5096; 0.7519 0.2635 0.5081; 0.4938 0.5215 0.9919; 0.7448 0.7413 0.9904", "Nb": "0.7463 0.9963 0.2500", "O": "0.9847 0.0010 0.4837; 0.0003 0.2503 0.7500; 0.0074 0.5006 0.0068; 0.5151 0.0073 0.0078; 0.2449 0.0059 0.2500; 0.4935 0.4957 0.4979; 0.9899 0.7591 0.2500; 0.2500 0.5000 0.7500; 0.2506 0.2574 0.4932; 0.5091 0.2399 0.2500; 0.7500 0.0000 0.7500; 0.5003 0.7503 0.7500; 0.2457 0.7435 0.0021; 0.7559 0.4949 0.2500; 0.7510 0.2347 0.0163; 0.7573 0.7651 0.4922"}}, "run_times": ["a search with the learned potential PET-MAD (32 atoms): 90 s on 16 vCPUs (Intel Xeon).", "a search with the learned potential PET-MAD (32 atoms): 158 s on 32 vCPUs (AMD EPYC).", "PBEsol relaxation in VASP, 7 runs (32 atoms): 83 to 137 s each on 32 vCPUs (AMD EPYC, Intel Xeon).", "PBEsol forces on displaced atoms in VASP, 5 runs (32 atoms): 428 to 474 s each on 32 vCPUs (AMD EPYC).", "r²SCAN+rVV10 relaxation in VASP (32 atoms): 427 s on 32 vCPUs (Intel Xeon).", "PBEsol permittivity and Born charges by perturbation theory in VASP, 2 runs (32 atoms): 349 to 369 s each on 32 vCPUs (AMD EPYC).", "r²SCAN+rVV10 forces on displaced atoms in VASP, 3 runs (32 atoms): 414 to 534 s each on 32 vCPUs (AMD EPYC, Intel Xeon).", "r²SCAN+rVV10 relaxation under constant forces in VASP, 2 runs (32 atoms): 448 to 456 s each on 32 vCPUs (AMD EPYC, Intel Xeon).", "r²SCAN+rVV10 levels on a fine mesh in VASP (32 atoms): 196 s on 32 vCPUs (AMD EPYC).", "PBEsol relaxation under constant forces in VASP, 2 runs (32 atoms): 82 to 83 s each on 32 vCPUs (Intel Xeon).", "PBEsol levels on a fine mesh in VASP, 2 runs (32 atoms): 120 to 140 s each on 32 vCPUs (AMD EPYC, Intel Xeon).", "LDA relaxation in VASP (32 atoms): 132 s on 32 vCPUs (AMD EPYC).", "LDA forces on displaced atoms in VASP, 2 runs (32 atoms): 96 to 339 s each on 32 vCPUs (AMD EPYC).", "LDA permittivity and Born charges by perturbation theory in VASP (32 atoms): 347 s on 32 vCPUs (AMD EPYC).", "LDA relaxation under constant forces in VASP, 2 runs (32 atoms): 63 to 77 s each on 32 vCPUs (Intel Xeon).", "LDA levels on a fine mesh in VASP (32 atoms): 179 s on 32 vCPUs (AMD EPYC).", "HSE06 single point in VASP (32 atoms): 1,021 s on 32 vCPUs (AMD EPYC).", "dielectric-dependent hybrid single point in VASP (32 atoms): 746 s on 32 vCPUs (AMD EPYC)."]}